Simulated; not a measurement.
{"formula": "La6AuN", "space_group": "R-3", "property": "magnetic ground state among collinear orders", "method": {"name": "r²SCAN", "program": "dft", "known_error": "On metals with no moment on V to Ni or in an f shell in our tests, it told rightly whether a magnet has a net moment or is an antiferromagnet in 4 of 7, gave moments to 7 of 18 that have no magnetic order, and made weak magnets' moments several times too large. Its competing phases and elements may have used any of our builds. Put on one zero, their energies agreed within 0.13 meV per atom in nine of ten, but about one magnetic run in fifty ended in another state."}, "notes": ["The moments are spins alone, and a site's is that within a sphere whose radius is about 0.4 of its atom's shortest bond.", "The values with spin–orbit coupling rest on a further run, with no atom moved and the spins started along c. All the others leave it out.", "The polarisation is averaged over about 0.1 eV."], "caution": "Some of these results are doubtful; see the notes after them.", "structure": {"cell": {"a": 6.827, "c": 19.518}, "sites": [["La", "18f", 0.016, 0.366, 0.0925], ["Au", "3a", 0, 0, 0], ["N", "3b", 0, 0, 0.5]], "relaxed_in": "r²SCAN", "starting_structure": "a calculated one from the Alexandria database"}, "values": {"magnetic_order": "ferromagnetic", "kind_of_order_is_decided_in_this_method": true, "net_moment_μB_per_formula_unit": 1.95, "magnetisation_T": 0.086, "site_moments_μB": {"La": 0.08}, "spin_polarisation_at_fermi_level_percent": 2, "with_spin_orbit": {"net_spin_moment_μB_per_formula_unit": 1.89}, "without_it_on_the_same_k_points": {"net_spin_moment_μB_per_formula_unit": 1.85}, "list_of_orders": [{"order": "parallel spins", "energy_meV_per_magnetic_atom": 0}, {"order": "no moments", "energy_meV_per_magnetic_atom": 12.6}]}, "ground_state": {"method": "r²SCAN", "program": "dft", "energy_above_hull_meV_per_atom": 90}, "notes_on_the_results": {"notes": ["By their coarse meshes of k-points, the list's energies can be several meV off.", "The pairs that N bridges at over 140° are La–N–La at 5.12 Å (180°). DFT often gives a metal weak moments that the real one lacks, so this one's may not be real.", "This is the lowest state found from seven collinear starts. The list's distances and energies, per La, are from rougher runs with fewer k-points, on the structure relaxed from parallel spins. With the two compared states relaxed and with the full k-points, the best other state lies 9.6 meV per La higher. Most of the moment lies outside the spheres of the atoms that count as magnetic, so these energies aren't couplings between those atoms' spins."]}}